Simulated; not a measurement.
{"formula": "La2Ir3Ga5", "space_group": "Ibam", "property": "orbital make-up of the electronic states", "method": {"name": "r²SCAN, with Löwdin's projections of the states", "program": "our DFT code", "known_error": "In our tests on 61 crystals, our DFT code and VASP agreed within 0.05 eV on a centre and 1 point on a share nine times in ten, but another choice of orbitals often changes a share by 10 to 60% of itself, and typically moves a centre by 0.1 eV, or by 0.3 for an early metal's d and 0.7 for a metal's p."}, "notes": ["Our DFT code projects the states on free atoms' orbitals, made orthogonal by Löwdin's method, and our own script averages over energy, so counts and shares are approximate.", "A shell's centre is the mean energy of the middle 80% of its filled states, over all its element's atoms, and its marks are the means around their 10% and 90% points. Its count includes its share of the bonds, so a formally empty shell has one too.", "Energies are from the Fermi level, and states are counted down to −12 eV, or −17 for La 5d, Ga 4s and Ga 4p. A shell may have gaps between its marks, so its centre is a mean and needn't be a level. Weight in a distant band can pull a mark far out, and the centre too.", "Densities of states are of both spins, and are converged to about 5%, except beside narrow peaks and in dips. Those at the Fermi level are averaged over about 0.1 eV, so beside a steep edge they take in its tail.", "The rest of the states lies in shells that aren't named, such as most elements' outer s, or in no orbital, as between the atoms. Most metals' empty p shells aren't projected on, so their neighbours' counts and shares take in part of that weight.", "The d shell of La is wide enough to take in part of the neighbours' states, so its weight in the filled states and at the Fermi level can be too high.", "The f shell of La is empty in the free atom, so its count is mixed in from other states, and its weight in the filled states and at the Fermi level depends much on the projection.", "These states are calculated without spin–orbit coupling, which would split Ir 5d."], "structure": {"cell": {"a": 10.206, "b": 12.706, "c": 5.844}, "sites": [["La", "8j", 0.228, 0.3643, 0], ["Ir", "4a", 0, 0, 0.25], ["Ir", "8j", 0.1009, 0.6455, 0], ["Ga", "4b", 0.5, 0, 0.25], ["Ga", "8g", 0, 0.2106, 0.25], ["Ga", "8j", 0.1635, 0.0936, 0]], "relaxed_in": "r²SCAN", "starting_structure": "a calculated one from the Alexandria database"}, "values": {"filled_shells": {"La 5d": {"electrons_per_atom": 2.1, "centre_eV": -2.64, "lower_mark_eV": -7.0, "upper_mark_eV": -0.4}, "La 4f": {"electrons_per_atom": 0.2, "centre_eV": -1.78, "lower_mark_eV": -4.6, "upper_mark_eV": -0.3}, "Ir 5d": {"electrons_per_atom": 8.0, "centre_eV": -2.54, "lower_mark_eV": -4.5, "upper_mark_eV": -1.0}, "Ga 4s": {"electrons_per_atom": 1.1, "centre_eV": -6.67, "lower_mark_eV": -9.2, "upper_mark_eV": -2.4}, "Ga 4p": {"electrons_per_atom": 2.1, "centre_eV": -3.28, "lower_mark_eV": -8.8, "upper_mark_eV": -0.5}}, "states_at_the_fermi_level_per_eV_per_atom": 0.45, "mean_states_per_eV_per_atom_in_ranges_from_the_fermi_level": {"−1.5 to 0 eV": 0.62, "−0.3 to 0 eV": 0.46, "0 to 0.3 eV": 0.42, "0 to 1.5 eV": 0.39}, "shares_at_the_fermi_level_percent": {"Ga 4p": 35, "Ir 5d": 26, "La 5d": 24, "Ga 4s": 4, "La 4f": 3, "the rest": 6}, "states_at_the_fermi_level_per_eV_per_atom_of_its_element": {"La 5d": 0.55, "La 4f": 0.074, "Ir 5d": 0.4, "Ga 4s": 0.039, "Ga 4p": 0.32}}, "ground_state": {"method": "r²SCAN", "program": "our DFT code", "energy_above_hull_meV_per_atom": 0, "magnetic_order": "none"}, "notes_on_the_results": {"notes": ["Within 1.5 eV of the Fermi level the density of states, per eV and atom and averaged over about 0.1 eV, is highest (0.83) at −0.65 eV. Within 1.5 eV of the Fermi level it is lowest (0.26) at +0.50 eV."]}, "run_times": {"this_property": ["Our DFT code, r²SCAN single point with density of states (20 atoms, 7×7×7 k-mesh, 13×13×13 k-mesh for the density of states): 4.1 min on 16 vCPUs (Intel Xeon)."]}}